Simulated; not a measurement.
{"formula": "Cr5Ir", "space_group": "Cmmm", "property": "electric field gradients and quadrupole couplings", "method": {"name": "r²SCAN", "program": "dft", "known_error": "These runs use the DFT code's usual PAW data, as the ground state did."}, "notes": ["The gradients are for atoms at rest. Vzz is the tensor's principal value of largest size. A coupling is the size of eQVzz/h, for the isotope's tabulated quadrupole moment Q (Stone, IAEA, INDC(NDS)-0833, 2021). A site's number counts its element's sites in the structure's order.", "Spin–orbit coupling is left out, which can move the gradients at and beside Ir. In our tests it moved some heavy elements' by next to nothing, and Bi's in Bi₂Se₃ by over half.", "The gradients are those of the magnetic state, whose order, uneven filling of the orbitals or slight distortion can give a site a gradient or an asymmetry that the structure's symmetry forbids. Where it makes a site's atoms differ, the largest is given. An NQR line leaves out the hyperfine field of that order, which would split it.", "The remaining notes are on the crystal's structure and ground state.", "r²SCAN puts the magnetic metals Cr, Fe and Co too low in energy beside many of their compounds, so one that has been made can seem unstable, most of all where that element is among its competing phases.", "r²SCAN can give a metal moments that are too large, or that the real one lacks, and can choose the wrong order.", "r²SCAN's large moments on Cr made several metals' volumes over 5% too large in our tests."], "caution": "Some of these results are doubtful; see the notes after them.", "structure": {"cell": {"a": 4.249, "b": 12.669, "c": 2.98}, "sites": [["Cr", "2a", 0, 0, 0], ["Cr", "4i", 0, 0.329, 0], ["Cr", "4j", 0, 0.1642, 0.5], ["Ir", "2c", 0.5, 0, 0.5]], "relaxed_in": "r²SCAN", "starting_structure": "a calculated one from the Alexandria database"}, "values": {"sites": {"Cr1": {"Vzz_1e21_V_per_m2": -2.62, "asymmetry": 0.24, "isotope": "53Cr", "quadrupole_coupling_size_MHz": 9.49, "highest_NQR_line_MHz": 4.79}, "Cr2": {"Vzz_1e21_V_per_m2": -1.24, "asymmetry": 0.25, "isotope": "53Cr", "quadrupole_coupling_size_MHz": 4.5, "highest_NQR_line_MHz": 2.27}, "Cr3": {"Vzz_1e21_V_per_m2": -0.62, "asymmetry": 0.18, "isotope": "53Cr", "quadrupole_coupling_size_MHz": 2.24, "highest_NQR_line_MHz": 1.13}, "Ir": {"Vzz_1e21_V_per_m2": 10.4, "asymmetry": 0.3, "Vzz_axis": "along c", "isotope": "191Ir", "quadrupole_coupling_size_MHz": 205, "highest_NQR_line_MHz": 104}}}, "ground_state": {"method": "r²SCAN", "program": "dft", "energy_above_hull_meV_per_atom": 60, "magnetic_order": "ferrimagnetic"}, "notes_on_the_results": {"notes": ["By Löwdin's projections in the DFT code, Ir's d orbitals hold 8.02 electrons, and dxy + dx²−y² − (dxz + dyz)/2 − dz² is +0.09, with z along the axis of Vzz. These counts move charge from anions to cations, so they compare only between sites with like neighbours, and to about 0.03 electron. A positive imbalance makes Vzz more positive, but uneven p orbitals, which aren't counted, often outweigh it.", "The gradient at Ir is less sure than the known error says.", "At Cr1, Cr2 and Cr3, a coarser mesh of k-points may change the gradient by up to a quarter, or by 0.04 × 10²¹ V/m² where it is small."]}, "run_times": {"this_property": ["r²SCAN single point with electric field gradients (6 atoms, 5,100 k-points, spin-polarised): 2.5 min on 16 vCPUs (Intel Xeon).", "r²SCAN single point with electric field gradients on a coarser k-mesh as a check (6 atoms, 2,304 k-points, spin-polarised): 3.5 min on 4 vCPUs (Intel Xeon).", "r²SCAN single point (6 atoms, 1,080 k-points, spin-polarised): 1.8 min on 4 vCPUs (Intel Xeon).", "Together these used 61 vCPU-minutes."]}}